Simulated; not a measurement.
{"formula": "Na4CP2O7·2H2O", "space_group": "P-4", "property": "vacancy", "of": {"defect": "P vacancy", "charge": 0}, "method": {"name": "r²SCAN+rVV10 supercell, relaxed in a fixed cell", "program": "dft", "known_error": "In 25 pure metals the vacancy's energy was 0.3 eV from the measured one on average and up to 1.1 eV off, and five vacancies other than O's in compounds with a gap were 0.2 to 1.1 eV too low; no alloy or metallic compound was checked, and of magnetic compounds only two oxides, whose O vacancies were 0.3 and 0.9 eV too high."}, "notes": ["It is in a supercell of 80 atoms that repeats every 10.5 Å.", "In the compound the chemical potential of P is at most its element's, and wherever it is lower, the vacancy costs less by as much.", "Only the neutral defect was calculated, though in a crystal with a gap a charged one may cost less.", "The remaining notes are on the crystal's structure and ground state.", "The gap in r²SCAN+rVV10 is typically 20 to 30% too narrow, by our tests."], "structure": {"cell": {"a": 8.367, "c": 6.361}, "sites": [["Na", "4h", 0.0335, 0.3022, 0.1423], ["Na", "4h", 0.3176, 0.5739, 0.303], ["H", "4h", 0.071, 0.1823, 0.6994], ["H", "4h", 0.1495, 0.8243, 0.5018], ["C", "2g", 0, 0.5, 0.6437], ["P", "4h", 0.1699, 0.5924, 0.7929], ["O", "2g", 0, 0.5, 0.4499], ["O", "4h", 0.1111, 0.7672, 0.804], ["O", "4h", 0.158, 0.8198, 0.3494], ["O", "4h", 0.1749, 0.5137, 0.0073], ["O", "4h", 0.3195, 0.5726, 0.6631]], "relaxed_in": "r²SCAN+rVV10", "starting_structure": "a measured one from the Crystallography Open Database"}, "values": {"formation_energy_with_its_atom_put_in_its_element_eV": 6.99, "the_same_with_no_atom_moved_eV": 14.24, "element_as": "black P (space group Cmce; measured enthalpies usually start from red P or else from white P, which lies higher)", "change_of_net_moment_muB": 1.0}, "ground_state": {"method": "r²SCAN+rVV10", "program": "dft", "energy_above_hull_meV_per_atom": 146, "magnetic_order": "none"}, "notes_on_the_results": {"notes": ["Relaxing moves the nearest atoms: 3 O by between 0.83 Å inwards and 0.06 Å outwards. That counts only the distance from the site, and the whole move is up to 1.65 Å. The distances that shorten by 0.4 Å or more, to under 3.6 Å, are 1 C–O from 2.74 to 1.21 Å, 1 C–O from 2.63 to 1.32 Å, 1 O–P from 2.72 to 1.72 Å, 1 Na–O from 4.05 to 2.37 Å, 1 O–O from 2.54 to 1.46 Å, 1 Na–O from 4.13 to 2.88 Å and 29 more, which may include new bonds. Further out, 1 H, 1 C and 1 O move by 0.9 to 1.3 Å.", "The crystal's gap in r²SCAN+rVV10 is 2.53 eV, and the vacancy leaves 2.0 electrons in it, about 0.5 eV above the valence band, and 1.0 electrons in levels about 0.2 eV under the conduction band. In so small a cell, the vacancy's energy can lie 0.5 eV from a lone one's.", "One Na lies 6.5 Å away, about as far as the supercell reaches, yet its bond to one O, which is 4.8 Å from the defect, goes from 2.47 to 2.66 Å. So the distortion may be that of the defect and its copies together, and a lone one's may differ. A learned potential (PET-OMat) gave DFT its first guess. It also pushed the atoms around this vacancy to look for other minima, and the lowest that it reached in that way led DFT to the form that counts. Such a search can miss a still lower one. Six further starting structures for DFT had a new bond between two of the vacancy's anions, or one anion moved into the empty site. Those gave no clearly lower form. Also relaxed: the same site from its first guess, 0.05 eV higher (its largest move is O's 1.22 Å, its shortest new contact is C–O at 1.28 Å and its highest filled level lies about 1.0 eV above the valence band); the same site from a starting structure with bonded anions, 0.21 eV higher (its largest move is O's 1.98 Å, its shortest new contact is C–O at 1.25 Å and its highest filled level lies about 0.6 eV above the valence band); the same site from a starting structure with bonded anions, 2.26 eV higher (its largest move is O's 2.15 Å and its shortest new contact is C–O at 1.33 Å); the same site from a starting structure with an anion in the empty site, 3.96 eV higher; the same site from a starting structure with an anion in the empty site, 4.07 eV higher."]}, "run_times": {"this_property": ["The learned potential PET-OMat, relaxations of a supercell with a vacancy (79 atoms, 1 defect position): 3.1 min on 16 vCPUs (Intel Xeon).", "r²SCAN+rVV10 relaxation in a fixed cell, 19 runs (2×2×2 k-mesh): from 25 s (80 atoms, 6 steps) to 2.7 min (79 atoms, spin-polarised, 17 steps) on 16 vCPUs (AMD EPYC), summing to 22 min.", "r²SCAN+rVV10 single point, 22 runs: from 10 s (40 atoms, 54 k-points) to 74 s (79 atoms, 3×3×3 k-mesh, spin-polarised) on 16 vCPUs, summing to 12 min.", "r²SCAN+rVV10 single point (40 atoms, 16 k-points): 16 s on 4 vCPUs (AMD EPYC).", "Together these used 10 vCPU-hours.", "Its runs, timed or not, include those on the perfect crystal, but not any shared ones behind its element's energy."]}}